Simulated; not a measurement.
{"formula": "Bi3Se4Br", "space_group": "C2/m", "property": "orbital make-up of the electronic states", "method": {"name": "r²SCAN+rVV10, with Löwdin's projections of the states", "program": "our DFT code", "known_error": "In our tests on 61 crystals, our DFT code and VASP agreed within 0.05 eV on a centre and 1 point on a share nine times in ten, but another choice of orbitals often changes a share by 10 to 60% of itself, and typically moves a centre by 0.1 eV, or by 0.3 for an early metal's d and 0.7 for a metal's p."}, "notes": ["Our DFT code projects the states on free atoms' orbitals, made orthogonal by Löwdin's method, and our own script averages over energy, so counts and shares are approximate.", "A shell's centre is the mean energy of the middle 80% of its filled states, over all its element's atoms, and its marks are the means around their 10% and 90% points. Its count includes its share of the bonds, so a formally empty shell has one too.", "Energies are from the valence-band top, and states are counted down to −17 eV. A shell may have gaps between its marks, so its centre is a mean and needn't be a level. Weight in a distant band can pull a mark far out, and the centre too.", "The shares of the highest filled and the lowest empty state are means over any states that are degenerate with them. Those within 0.3 eV can differ, since a flatter band nearby can outweigh that state.", "The rest of the states lies in shells that aren't named, such as most elements' outer s, or in no orbital, as between the atoms.", "These states are calculated without spin–orbit coupling, which would split Bi 6p, Br 4p and Se 4p.", "The remaining notes are on the crystal's structure and ground state.", "Without spin–orbit coupling, the gap in r²SCAN+rVV10 of a compound of Pb, Bi or Po can be far wider than the real one, as it is in PbTe and Bi₂Te₃.", "With spin–orbit coupling a gap in r²SCAN+rVV10 is usually too narrow, so it needn't be nearer the real one than the gap without."], "structure": {"cell": {"a": 20.664, "b": 4.077, "c": 12.048, "beta": 114.8}, "sites": [["Bi", "4i", 0.09, 0, 0.4664], ["Bi", "4i", 0.1489, 0, 0.9116], ["Bi", "4i", 0.3271, 0, 0.7624], ["Se", "4i", 0.0755, 0, 0.2284], ["Se", "4i", 0.2538, 0, 0.1424], ["Se", "4i", 0.3111, 0, 0.4765], ["Se", "4i", 0.4168, 0, 0.0095], ["Br", "4i", 0.4558, 0, 0.3337]], "relaxed_in": "r²SCAN+rVV10", "starting_structure": "a calculated one from the Materials Project"}, "values": {"filled_shells": {"Bi 6s": {"electrons_per_atom": 1.9, "centre_eV": -10.22, "lower_mark_eV": -13.5, "upper_mark_eV": -4.5}, "Bi 6p": {"electrons_per_atom": 2.3, "centre_eV": null, "lower_mark_eV": null, "upper_mark_eV": -1.3}, "Se 4p": {"electrons_per_atom": 4.5, "centre_eV": -2.1, "lower_mark_eV": -5.0, "upper_mark_eV": -0.6}, "Br 4p": {"electrons_per_atom": 5.5, "centre_eV": -2.27, "lower_mark_eV": -3.9, "upper_mark_eV": -1.1}}, "shares_within_0.3_eV_of_the_valence_band_top_percent": {"Se 4p": 79, "Bi 6p": 8, "Bi 6s": 6, "Br 4p": 4, "the rest": 3}, "shares_within_0.3_eV_of_the_conduction_band_bottom_percent": {"Bi 6p": 64, "Se 4p": 16, "Br 4p": 3, "Bi 6s": 2, "the rest": 14}, "shares_of_the_highest_filled_state_percent": {"Se 4p": 69, "Bi 6p": 12, "Br 4p": 8, "Bi 6s": 8, "the rest": 3}, "shares_of_the_lowest_empty_state_percent": {"Bi 6p": 65, "Se 4p": 14, "Br 4p": 4, "Bi 6s": 2, "the rest": 15}}, "ground_state": {"method": "r²SCAN+rVV10", "program": "our DFT code", "energy_above_hull_meV_per_atom": 4, "magnetic_order": "none"}, "notes_on_the_results": {"notes": ["Part of Bi 6p lies far down, among the s bands, which pull its lower mark down to −10.5 eV, and can pull its centre too, which comes out at −3.55 eV, so neither is given as a value."]}, "run_times": {"this_property": ["Our DFT code, r²SCAN+rVV10 single point with density of states (16 atoms, 147 k-points, 980-point k-mesh for the density of states): 99 s on 16 vCPUs (AMD EPYC)."]}}